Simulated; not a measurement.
{"formula": "La2Pt6CuB", "space_group": "R-3m", "property": "relaxed structure and formation energy", "method": {"name": "r²SCAN", "program": "our DFT code", "known_error": "On alloys and other crystals with few anions or none in our tests, it missed measured formation enthalpies by 0.05 eV per atom and volumes by 1.5% on average. Its competing phases and elements may have used any of our builds. Put on one zero, their energies agreed within 0.13 meV per atom in nine of ten, but about one magnetic run in fifty ended in another state."}, "notes": ["The values with spin–orbit coupling rest on a further run, with no atom moved. All the others leave it out. In our tests on six compounds, our DFT code and VASP differed by 0.01 eV per atom on average in the coupling's effect on the formation energy.", "The hull is built from a list of measured and predicted phases of these elements, in the same method. Most of those were relaxed by a learned potential and then loosely by DFT, which in a few left the potential's cell as it was.", "In our tests the cohesive energies of 22 transition metals missed by 0.4 eV per atom on average, and a compound carries its elements' errors in proportion.", "The states at the Fermi level are averaged over about 0.1 eV.", "The formation energy is relative to double hcp La, fcc Pt, fcc Cu and α-rhombohedral B.", "Our list of phases has no other structure of this formula, so none was compared."], "values": {"formation_energy_eV_per_atom": -0.886, "energy_above_hull_meV_per_atom": 34, "cohesive_energy_eV_per_atom": 6.09, "band_gap_eV": 0.0, "states_at_fermi_level_per_eV_per_atom": 0.32, "unenhanced_sommerfeld_coefficient_mJ_per_K2_per_mol_of_atoms": 0.76, "density_g_per_cm3": 13.83, "volume_Å3_per_atom": 18.28, "magnetic_order": "none", "formation_energy_with_spin_orbit_eV_per_atom": -0.849, "band_gap_with_spin_orbit_eV": 0.0, "states_at_fermi_level_with_spin_orbit_per_eV_per_atom": 0.34, "dimensions_of_bonding": 3, "is_polar": false, "nearest_neighbours_Å": {"Pt–B": 2.11, "Pt–Cu": 2.58, "La–Pt": 3.04}, "neighbours": {"La": "9 Pt (6 at 3.04 and 3 at 3.39 Å), 3 Cu at 3.38 Å and 3 La at 3.73 Å", "Pt": "1 B at 2.11 Å, 1 Cu at 2.58 Å, 6 Pt (2 at 2.73, 2 at 2.91 and 2 at 3.06 Å) and 3 La (2 at 3.04 and 1 at 3.39 Å)", "Cu": "6 Pt at 2.58 Å and 6 La at 3.38 Å [icosahedron]", "B": "6 Pt at 2.11 Å [BPt₆ octahedron]"}, "lowest_mixture_of_other_formulas": [{"formula": "LaPt3B", "space_group": "P4mm", "share_of_atoms": 0.434, "formation_energy_eV_per_atom": -0.98, "structure_is_by_analogy": true}, {"formula": "LaPt3Cu2", "space_group": "P6/mmm", "share_of_atoms": 0.3, "formation_energy_eV_per_atom": -0.747, "structure_is_by_analogy": true}, {"formula": "La2Pt8B", "space_group": "Amm2", "share_of_atoms": 0.145, "formation_energy_eV_per_atom": -0.911, "structure_is_by_analogy": true}, {"formula": "La7Pt16", "space_group": "I-42m", "share_of_atoms": 0.121, "formation_energy_eV_per_atom": -1.148, "structure_is_by_analogy": true}], "energy_above_that_mixture_meV_per_atom": 34}, "structure": {"cell": {"a": 5.636, "c": 19.935}, "sites": [["La", "6c", 0, 0, 0.2878], ["Pt", "18h", 0.1614, 0.8386, 0.1024], ["Cu", "3a", 0, 0, 0], ["B", "3b", 0, 0, 0.5]], "relaxed_in": "r²SCAN", "before_relaxation": {"source": "a calculated one from the Alexandria database", "space_group": "R-3m", "cell": {"a": 5.673, "c": 20.091}, "sites": [["La", "6c", 0, 0, 0.2882], ["Pt", "18h", 0.1615, 0.8385, 0.1025], ["Cu", "3a", 0, 0, 0], ["B", "3b", 0, 0, 0.5]]}}, "notes_on_the_results": {"notes": ["DFT reaches this structure both by itself and after a learned potential has taken the relaxation's first steps. No distortion of lower symmetry was looked for, except any that an order of spins or orbitals brings, so the crystal may be unstable against one.", "No lower state came from starting with parallel spins."]}, "run_times": {"relaxation_and_ground_state": ["The learned potential PET-MAD, first guess at the structure, which DFT may not use (10 atoms): 12 s on 4 vCPUs (AMD EPYC).", "Our DFT code, r²SCAN single point, 6 runs (10 atoms): from 10 s (196 k-points, light settings) to 25 s (675 k-points) on 4 vCPUs (AMD EPYC), summing to 90 s.", "Our DFT code, r²SCAN relaxation (10 atoms, 245 k-points, 6 steps): 10 s on 16 vCPUs (AMD EPYC).", "Our DFT code, r²SCAN relaxation (10 atoms, 108 k-points, 4 steps): 14 s on 4 vCPUs (AMD EPYC).", "Our DFT code, r²SCAN single point with band energies (10 atoms, 245 k-points, bands at 154 k-points): 12 s on 16 vCPUs (AMD EPYC).", "Our DFT code, r²SCAN single point with density of states (10 atoms, 100 k-points, 800-point k-mesh for the density of states): 19 s on 4 vCPUs (AMD EPYC).", "Our DFT code, r²SCAN+SOC single point with density of states (10 atoms, 100 k-points, 800-point k-mesh for the density of states): 20 s on 16 vCPUs (AMD EPYC).", "Together these used 20 vCPU-minutes."]}}